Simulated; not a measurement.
{"formula": "Tl2RhCl6", "space_group": "R-3", "property": "Bader charges", "method": {"name": "r²SCAN+rVV10, with Bader's analysis of the density", "program": "our DFT code", "known_error": "In our tests on over 100 crystals, our DFT code's and VASP's mean charges of an element differed by 0.01 e in the median, and by about 0.3 e at most, in perchlorates, where our DFT code's match a calculation with all the electrons."}, "notes": ["A Bader charge is not an oxidation state: in a salt it's usually smaller, and in an alloy it also counts how the atoms share the space.", "Our own script averages the atoms' charges, and gives any maximum of the density on a bond between two like atoms of a non-metal or metalloid to those atoms.", "Electrons between the atoms, as in an electride, count as an atom's unless the density has a maximum there.", "The values leave out spin–orbit coupling.", "The remaining notes are on the crystal's structure and ground state.", "Without a U, r²SCAN+rVV10 can turn an insulating oxide or halide with moments into a metal.", "The magnetic orders were compared without spin–orbit coupling, which is strong on Rh, and can change which is lowest.", "r²SCAN+rVV10 can give a metal moments that are too large, or that the real one lacks, and can choose the wrong order."], "structure": {"cell": {"a": 6.811, "c": 16.365}, "sites": [["Tl", "6c", 0, 0, 0.2532], ["Rh", "3a", 0, 0, 0], ["Cl", "18f", 0.0143, 0.4733, 0.7479]], "relaxed_in": "r²SCAN+rVV10", "starting_structure": "a calculated one, made by putting other elements into a structure from the Materials Project or the Crystallography Open Database and relaxing it with the learned potential PET-OMat"}, "values": {"mean_charges_e": {"Tl": 0.83, "Rh": 1.11, "Cl": -0.46}, "mean_basin_volumes_Å3": {"Tl": 27.5, "Rh": 12.4, "Cl": 25.3}}, "ground_state": {"method": "r²SCAN+rVV10", "program": "our DFT code", "energy_above_hull_meV_per_atom": 23, "magnetic_order": "ferromagnetic"}, "run_times": {"this_property": ["Our DFT code, r²SCAN+rVV10 single point with Bader charges (9 atoms, 484 k-points, spin-polarised): 40 s on 16 vCPUs (Intel Xeon)."]}}